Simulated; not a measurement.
{"step": "Ni(acac)* → Ni* + acac*", "abbreviations": {"acac": "acetylacetonate, C5H7O2"}, "face": "NiSi(111)", "about": "Part of a network of reactions for the thermal atomic layer deposition of NiSi on itself. The slab was cut from the crystal at rev-vdW-DF2's lattice (a = 5.156, b = 3.364, c = 5.600 Å), and is 8.2 Å thick, with its lowest 57% of atoms held and Ni and Si outermost. In rev-vdW-DF2 it had the lowest surface energy, by only 1 to 3%, of 39 endings of 9 low-index faces that aren't polar, each in its smallest cell, at chemical potentials midway between those of the film's equilibria with its two neighbouring solids. In rev-vdW-DF2's tests of this slab with Cl, CO and an adatom, a finer k-mesh than the energies' moved an energy of adsorption by up to 0.01 eV (0.8%), a wider cell (where the site was the same) by 0.009 eV (0.7%), and more held layers by 0.03 eV (2.3%), where the percentages are of those energies' mean size.", "method": "Plane-wave PAW DFT in our DFT code. rev-vdW-DF2 made the structures and vibrations, from starts that learned potentials proposed, and r²SCAN+rVV10, optB88-vdW and RPBE are single points on those structures. optB88-vdW is close kin to rev-vdW-DF2, so their agreement shows little, and RPBE has no dispersion, so it binds large fragments too weakly. A star marks what is adsorbed. Each fragment is alone in its cell on a clean face, where a film that grows is crowded and rough. Energies are electronic, with no zero-point energy unless they say so. The slab is Ni42Si48, with its lowest 51 atoms held, in a cell of 1.16 nm² by 25 Å, with a dipole correction. Its k-mesh is 2×2 shifted for structures and 3×3 shifted for energies, which are extrapolated from a Gaussian smearing of 0.2 eV. Each energy had a search for lower electronic states. rev-vdW-DF2's also tested for a magnet, and the other methods have spin only where it found one. Wavenumbers are with the slab held still, so by the reduced mass the stretch of a bond to one of its atoms is too low, by up to about half where that atom is much the lighter. Reactants and products are each at their lowest found, and apart, from runs that aren't among those timed here. Atoms count as bonded within 1.22 times the sum of their covalent radii plus 0.1 Å, and hollows of different stacking aren't told apart.", "search": "The learned potential PET-MAD began 32 scans, and refined the lowest, which it also tried at 24 other places. Another learned potential climbed from 32 copies of the lowest tops. A second search began from a low pose of Ni(acac)* that DFT had relaxed. DFT tried 4 of the lowest paths, and a lower one may exist. Moves between sites and conformers are taken to be faster than the step. One calculator jumped between all these structures, which is the likely cause of any warning on its trajectory's energy.", "known_errors": ["Against 15 barriers of small molecules on Ru, Rh, Ir and NiAl, derived from measurements (three are those of functionals that match molecular beams, one of them RPBE), the mean absolute error was 0.41 eV (46% of the mean size) in rev-vdW-DF2, 0.50 (55%) in r²SCAN+rVV10, 0.35 (39%) in optB88-vdW and 0.16 (18%) in RPBE. On average rev-vdW-DF2 put the 7 from the gas 0.56 eV (77%) too low, the 5 splittings on the surface 0.29 eV (31%) too low and the 3 recombinations 0.28 eV (22%) too high. In rev-vdW-DF2, 29 differences between them of over 0.2 eV (0.87 on average) were 58% off, and 86% had the right sign. So rev-vdW-DF2 missed our pass mark (0.2 eV and 25%, with differences under 50% off and 85% right in sign). RPBE met it. Trends between faces are barely tested. No measured case had a halogen, a precursor or a large ligand, or was on Mo or a silicide.", "In all 26 whole reactions that were checked against tabulated enthalpies (of metal halides, carbonyls and RuO₄), all four methods put the way from the gaseous precursor to the film too far uphill, by a mean 1.6 to 1.9 eV a molecule (47% to 57% of the mean size). Their spread doesn't show this error, and how it's shared among the steps is unknown.", "A random 162 steps were searched again on PET-MAD alone, about three times as hard and from another seed. In rev-vdW-DF2 its top was over 0.1 eV lower (about 14% of a typical barrier) in 24, and that much higher in 11. Only 10 of the lower ones were converged saddles that lead to the products, and those were at most 0.5 eV lower.", "As a test of the program alone, VASP made r²SCAN+rVV10 single points on the same structures for 1099 steps of smaller fragments without spin. Its barriers differed from our DFT code's by a mean 0.004 eV (0.6% of their mean size), and by at most 0.03."], "outcome": "In DFT a rough band between a minimum of the reactants and one of the products showed no saddle above both, so the top is the highest minimum on it.", "top_above_the_reactants_eV": {"rev-vdW-DF2": 0.15, "r²SCAN+rVV10": 0.16, "optB88-vdW": 0.12, "RPBE": 0.08, "range": "0.08 eV, 63% of their mean size (0.04 eV without RPBE)"}, "reaction_energy_eV": {"rev-vdW-DF2": -0.37, "r²SCAN+rVV10": -0.41, "optB88-vdW": -0.39, "RPBE": -0.25, "range": "0.16 eV, 45% of their mean size (0.04 eV without RPBE)", "signs": "agree"}, "rates": {"about": "By transition-state theory, at kT/h over the highest in free energy of the top and the two sides, with no tunnelling, diffusion or count of equivalent paths. Where two fragments meet, a constant is per site, and is to be multiplied by both coverages. The adsorbate's atoms vibrate harmonically on a rigid slab, with imaginary modes and those under 50 cm⁻¹ raised to that, which understates the entropy of what is loosely bound.", "°C": [200, 300, 400], "forward": {"rev-vdW-DF2_zero_point_change_to_the_top_eV": 0.01, "rev-vdW-DF2_prefactor_over_the_top_at_300_°C_per_s": "2.3e+13", "log10_rate_constant_per_s": {"rev-vdW-DF2": [11.6, 11.9, 12.2], "r²SCAN+rVV10": [11.5, 11.9, 12.2], "optB88-vdW": [11.9, 12.2, 12.5], "RPBE": [12.4, 12.6, 12.8], "range": [0.9, 0.7, 0.6], "range_without_RPBE": [0.4, 0.3, 0.3]}}, "backward": {"rev-vdW-DF2_zero_point_change_to_the_top_eV": -0.02, "rev-vdW-DF2_prefactor_over_the_top_at_300_°C_per_s": "7.6e+13", "log10_rate_constant_per_s": {"rev-vdW-DF2": [8.5, 9.5, 10.2], "r²SCAN+rVV10": [7.9, 9.1, 9.9], "optB88-vdW": [8.6, 9.6, 10.3], "RPBE": [10.5, 11.2, 11.7], "range": [2.6, 2.1, 1.8], "range_without_RPBE": [0.7, 0.5, 0.4]}}}, "in_rev-vdW-DF2": {"apart": {"Ni(acac)*": "Ni to 2 Ni and 3 Si; C to 1 Si (×2); O to 1 Si", "Ni*": "Ni to 3 Ni and 3 Si", "acac*": "O to 1 Si (×2); C to 1 Si"}, "along_the_path": {"before": {"eV_against_the_top_on_the_structures_mesh": -0.15, "parting_Ni1–O15_Å": 2.03, "bonded": "Ni to 2 Ni and 3 Si; C to 1 Si (×2); O to 1 Si"}, "top": {"eV_against_the_top_on_the_structures_mesh": 0.0, "parting_Ni1–O15_Å": 3.26, "bonded": "Ni to 3 Ni and 3 Si; C to 1 Si (×2); O to 1 Si"}, "after": {"eV_against_the_top_on_the_structures_mesh": 0.0, "parting_Ni1–O15_Å": 3.26, "bonded": "Ni to 3 Ni and 3 Si; C to 1 Si (×2); O to 1 Si"}}, "at_the_top": {"bonds_to_the_slab_Å": {"Ni1–Si(s)": [2.21, 2.26, 2.27], "Ni1–Ni(s)": [2.47, 2.63, 2.76], "C6–Si(s)": [2.02], "O7–Si(s)": [1.68], "C8–Si(s)": [1.97]}, "own_bonds_Å": {"C2–C6": 1.52, "C6–O7": 1.45, "C6–C8": 1.54, "C8–C10": 1.51, "C10–C11": 1.5, "C10–O15": 1.23}, "bader_charge_e": -2.2, "bader_charges_e": {"Ni1": -0.26, "C2": 0.03, "C6": -0.05, "O7": -1.31, "C8": -0.6, "C10": 0.94, "C11": -0.01, "O15": -1.11}, "work_function_eV": {"clean": 4.92, "with_it": 4.77}, "d_band_centre_of_the_bonded_atoms_when_clean_eV": -2.14, "largest_move_of_a_slab_atom_Å": 0.44, "wavenumbers_cm-1": "43 82 95 138 151 157 170 208 210 215 223 242 300 353 383 488 519 615 634 663 767 827 909 929 984 1005 1044 1084 1114 1197 1256 1330 1352 1393 1409 1419 1429 1625 2915 2928 2950 2995 2997 3015 3056", "structure_Å": "Ni1 0.00 0.00 0.43; C2 0.87 5.37 2.69; H3 1.38 5.11 3.64; H4 0.84 6.47 2.60; H5 -0.16 4.99 2.73; C6 1.61 4.77 1.51; O7 2.94 5.33 1.48; C8 1.61 3.23 1.51; H9 0.56 2.90 1.52; C10 2.30 2.39 2.56; C11 3.56 2.88 3.20; H12 3.40 3.85 3.70; H13 3.94 2.14 3.91; H14 4.32 3.07 2.42; O15 1.85 1.27 2.80; Ni(s) 0.75 -1.67 -1.64; Ni(s) 1.28 0.97 -1.43; Si(s) -0.75 1.86 -0.63; Si(s) -1.18 -1.76 -0.18; Ni(s) -2.54 0.20 -0.24; Si(s) 2.13 -0.68 0.10; Si(s) 0.64 5.12 -0.22; Si(s) 3.70 5.51 0.00; Si(s) 2.32 2.63 -0.24"}}, "notes": ["Another path has a saddle in rev-vdW-DF2, at +0.58 eV from this top."], "run_times": ["a search for a fragment's poses with the learned potential PET-MAD (105 atoms): 911 s on 16 vCPUs (AMD EPYC).", "a search for a step's saddles with the learned potential PET-MAD, 2 runs (105 atoms): 2,276 to 2,469 s each on 16 vCPUs (AMD EPYC, Intel Xeon).", "rev-vdW-DF2 search for a saddle and its ends in our DFT code, with the learned potential PET-MAD choosing the steps, 4 runs (105 atoms): 267 to 2,527 s each on 16 vCPUs (AMD EPYC, Intel Xeon).", "rev-vdW-DF2 relaxation of a slab in our DFT code (90 atoms): 40 s on 16 vCPUs (AMD EPYC).", "rev-vdW-DF2 single point on a slab in our DFT code, with a search for lower electronic states, 3 runs (90 to 105 atoms): 27 to 976 s each on 16 vCPUs (AMD EPYC, Intel Xeon).", "r²SCAN+rVV10 single point on a slab in our DFT code, with a search for lower electronic states, 2 runs (90 to 105 atoms): 126 to 171 s each on 16 vCPUs (AMD EPYC).", "optB88-vdW single point on a slab in our DFT code, with a search for lower electronic states, 2 runs (90 to 105 atoms): 44 to 87 s each on 16 vCPUs (AMD EPYC, Intel Xeon).", "RPBE single point on a slab in our DFT code, with a search for lower electronic states, 2 runs (90 to 105 atoms): 29 to 41 s each on 16 vCPUs (AMD EPYC).", "searches for saddles and their ends with a learned potential, and not DFT (105 atoms): 35 s on one shared H100.", "rev-vdW-DF2 force constants of an adsorbate by finite differences in our DFT code, 3 runs (105 atoms): 1,475 to 2,020 s each on 16 vCPUs (Intel Xeon)."]}